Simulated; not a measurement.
{"formula": "TbNiAl4", "space_group": "Cmcm", "property": "relaxed structure and formation energy", "method": {"name": "r²SCAN", "program": "our DFT code", "known_error": "On compounds of trivalent lanthanides with 4f in the core in our tests, it missed measured volumes by 1.5% and five formation enthalpies by 0.1 eV per atom on average. Its competing phases and elements may have used one too. Put on one zero, their energies agreed within 0.13 meV per atom in nine of ten, but about one magnetic run in fifty ended in another state."}, "notes": ["A learned potential took the relaxation's first steps, and DFT finished it. No distortion of lower symmetry was looked for, except any that an order of spins or orbitals brings, so the crystal may be unstable against one.", "The hull is built from a list of measured and predicted phases of these elements, in the same method. Most of those were relaxed by a learned potential and then loosely by DFT, which in a few left the potential's cell as it was.", "The states at the Fermi level are averaged over about 0.1 eV.", "A label such as Al1 counts that element's sites, in the structure's order.", "Our list of phases has no other structure of this formula, so none was compared.", "Tb is calculated as trivalent, with its 4f electrons held in the core, so their moment and levels are left out. Its PAW file is pslibrary's, regenerated with an added f projector that was set by agreement with VASP."], "values": {"formation_energy_eV_per_atom": -0.59, "energy_above_hull_meV_per_atom": 0, "band_gap_eV": 0.0, "states_at_fermi_level_per_eV_per_atom": 0.33, "unenhanced_sommerfeld_coefficient_mJ_per_K2_per_mol_of_atoms": 0.77, "density_g_per_cm3": 5.28, "volume_Å3_per_atom": 17.06, "magnetic_order_without_4f_moments": "none", "dimensions_of_bonding": 3, "is_polar": false, "nearest_neighbours_Å": {"Ni–Al": 2.29, "Al–Al": 2.59, "Tb–Al": 3.0}, "neighbours": {"Tb": "13 Al at 3.00 to 3.34 Å and 2 Ni at 3.15 Å", "Ni": "7 Al (1 at 2.29, 2 at 2.38 and 4 at 2.47 Å) and 2 Tb at 3.15 Å", "Al1": "8 Al (4 at 2.87, 2 at 2.94 and 2 at 3.29 Å) and 4 Tb at 3.17 Å [cuboctahedron]", "Al2": "1 Ni at 2.29 Å, 8 Al (4 at 2.87 and 4 at 2.96 Å) and 3 Tb (1 at 3.00 and 2 at 3.34 Å) [distorted cuboctahedron]", "Al3": "3 Ni (1 at 2.38 and 2 at 2.47 Å), 6 Al at 2.59 to 2.96 Å and 3 Tb (2 at 3.05 and 1 at 3.24 Å)"}, "shortest_distances_of_other_pairs_Å": {"Ni–Ni": 3.93}, "lowest_mixture_of_other_formulas": [{"formula": "TbNi3Al9", "space_group": "R32", "share_of_atoms": 0.433, "formation_energy_eV_per_atom": -0.556, "structure_is_by_analogy": true}, {"formula": "TbAl2", "space_group": "Fd-3m", "share_of_atoms": 0.4, "formation_energy_eV_per_atom": -0.588, "structure_is_from": "the Materials Project"}, {"formula": "Ni2Al3", "space_group": "P-3m1", "share_of_atoms": 0.167, "formation_energy_eV_per_atom": -0.64, "structure_is_from": "the Materials Project"}], "energy_above_that_mixture_meV_per_atom": -7}, "structure": {"cell": {"a": 4.047, "b": 15.391, "c": 6.573}, "sites": [["Tb", "4c", 0, 0.3828, 0.25], ["Ni", "4c", 0, 0.7263, 0.25], ["Al", "4a", 0, 0, 0], ["Al", "4c", 0, 0.5774, 0.25], ["Al", "8f", 0, 0.1898, 0.0532]], "relaxed_in": "r²SCAN", "before_relaxation": {"source": "a calculated one from the Materials Project", "space_group": "Cmcm", "cell": {"a": 4.052, "b": 15.382, "c": 6.548}, "sites": [["Tb", "4c", 0, 0.3831, 0.25], ["Ni", "4c", 0, 0.7261, 0.25], ["Al", "4a", 0, 0, 0], ["Al", "4c", 0, 0.5773, 0.25], ["Al", "8f", 0, 0.1896, 0.0531]]}}, "notes_on_the_results": {"notes": ["The formation energy is relative to hcp Tb (with weak ferromagnetic 5d moments in r²SCAN; another order or stacking of that metal may lie slightly lower), ferromagnetic fcc Ni and fcc Al.", "The relaxed crystal is itself among the listed phases, one from the Materials Project, and the Materials Project or the COD lists a sample in its space group.", "Formation energies here have false steps from one lanthanide to the next. The energy above the hull mostly cancels these steps. These calculations overstate the lanthanides' contraction. In our r²SCAN tests against measured cells, insulators' volumes were typically 2% too large with Pr or Nd and 1 to 2% too small with Dy to Tm, against 0.5% too large with Y, La or Lu.", "No lower state came from starting with parallel or opposed spins."]}, "run_times": {"relaxation_and_ground_state": ["The learned potential PET-OMat, first guess at the structure, which DFT may not use (12 atoms): 10 s on 4 vCPUs (AMD EPYC).", "Our DFT code, r²SCAN single point, 8 runs (12 atoms): from 8 s (192 k-points, light settings) to 21 s (162 k-points, spin-polarised, light settings) on 4 vCPUs (AMD EPYC), summing to 1.8 min.", "Our DFT code, r²SCAN single point, 5 runs: from 7 s (12 atoms, 480 k-points) to 20 s (24 atoms, 96 k-points, spin-polarised, light settings) on 16 vCPUs (AMD EPYC), summing to 72 s.", "Our DFT code, r²SCAN relaxation, 2 runs (12 atoms): 8 s (200 k-points, 5 steps) and 13 s (480 k-points, 4 steps) on 16 vCPUs (AMD EPYC).", "Our DFT code, r²SCAN single point with band energies (12 atoms, 240 k-points, bands at 217 k-points): 9 s on 16 vCPUs (AMD EPYC).", "Together these used 35 vCPU-minutes."]}}